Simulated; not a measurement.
{"material": "amorphous Si₇₅N₂₅ at 2.549 g/cm³", "nominal_atomic_percent": {"N": 25.0, "Si": 75.0}, "how_its_cells_were_made": "Learned potentials (NEPs) cooled 6 melts of about 100 atoms (starting temperature 2700 to 3300 K) at 4.8 to 89 K/ps, at the stated density. Of several coolings of each, the amorphous one of lowest energy was annealed by the learned potential PET-MAD. The amorphous ones were 6 from NEP89. VASP, in r²SCAN+rVV10 without spin, then relaxed each glass's atoms at 0 K. Springs hindered gas molecules from forming while it was hot. The density is an input. So fast a quench leaves far more dangling bonds than a real film has, and the composition may really crystallise or unmix.", "cell": "Number 1 of 6. One cell's values scatter about the glass's.", "atoms_in_the_cell": {"N": 24, "Si": 73}, "structure": {"method": "A learned potential's quench, last relaxed in r²SCAN+rVV10 by our DFT code.", "cubic_cell_side_angstrom": 11.584, "positions_angstrom": {"N": [[11.26, 10.39, 2.41], [1.76, 6.73, 11.12], [8.76, 10.22, 8.87], [7.52, 3.83, 6.69], [8.23, 1.81, 4.75], [0.53, 7.9, 3.42], [9.15, 8.68, 1.93], [4.54, 6.52, 7.3], [2.55, 8.59, 5.23], [8.12, 1.43, 7.75], [7.74, 5.25, 9.38], [10.94, 0.81, 4.46], [10.24, 0.1, 6.97], [11.49, 8.33, 0.65], [8.73, 11.2, 3.04], [9.17, 10.74, 0.18], [6.22, 7.85, 9.19], [10.14, 0.83, 9.74], [10.19, 2.86, 6.23], [7.25, 6.57, 6.96], [0.01, 9.83, 5.23], [9.23, 8.09, 10.73], [0.19, 7.12, 6.13], [9.73, 5.46, 7.46]], "Si": [[1.24, 1.29, 7.58], [10.42, 7.73, 9.47], [9.26, 0.25, 8.36], [7.45, 8.5, 2.17], [1.18, 6.18, 7.29], [3.13, 9.25, 6.78], [7.03, 10.75, 2.89], [4.84, 6.43, 3.87], [4.35, 10.76, 9.75], [8.52, 2.43, 6.4], [9.62, 10.31, 1.84], [3.88, 1.32, 10.54], [3.32, 6.85, 10.32], [5.84, 1.17, 2.63], [10.24, 6.19, 5.92], [11.27, 4.05, 0.91], [4.46, 5.43, 5.92], [7.38, 1.96, 10.85], [2.96, 2.74, 7.28], [9.41, 1.1, 3.66], [6.48, 7.09, 0.66], [0.22, 10.99, 3.96], [1.88, 6.0, 1.11], [5.94, 7.52, 7.52], [7.21, 6.9, 3.85], [5.21, 4.19, 0.66], [4.65, 4.96, 10.14], [9.87, 7.7, 0.73], [8.31, 7.56, 5.93], [5.38, 10.1, 4.42], [3.11, 7.28, 8.04], [0.94, 4.31, 4.13], [8.35, 4.14, 10.63], [0.43, 6.26, 2.91], [0.65, 8.98, 2.04], [11.06, 1.39, 6.11], [10.79, 3.9, 10.24], [9.38, 0.82, 11.31], [2.05, 10.17, 10.17], [2.31, 4.56, 6.02], [4.49, 8.26, 0.27], [8.46, 9.67, 10.54], [10.03, 5.7, 1.9], [4.61, 1.6, 6.18], [5.22, 11.55, 7.78], [8.04, 5.21, 7.66], [6.63, 1.57, 8.69], [11.1, 10.18, 6.85], [5.49, 9.61, 6.61], [3.73, 8.48, 3.92], [0.02, 1.78, 9.55], [0.78, 8.17, 10.76], [9.41, 8.95, 7.74], [6.06, 9.22, 10.34], [1.23, 1.35, 1.61], [0.83, 8.32, 5.04], [4.21, 0.54, 4.16], [6.52, 6.34, 10.03], [4.58, 2.96, 8.95], [5.97, 3.59, 5.84], [1.89, 3.55, 2.14], [10.94, 5.62, 8.71], [10.32, 4.07, 4.87], [8.31, 4.79, 3.24], [5.42, 1.93, 0.54], [10.47, 1.92, 1.59], [7.31, 4.97, 1.11], [1.58, 10.58, 7.91], [3.76, 5.1, 2.15], [2.34, 11.44, 3.02], [1.63, 0.82, 10.98], [2.95, 9.36, 1.9], [7.06, 2.81, 3.86]]}}, "density": {"method": "It's an input.", "g_per_cm3": 2.55}, "pressure": {"method": "The static pressure at that density, in r²SCAN+rVV10 by our DFT code.", "known_error": "It was within 1.5 GPa of VASP's in 19 films. It depends on the quench, and isn't a prediction of a deposited film's stress.", "gpa": 1.7}, "thermal_conductivity": {"method": "Calculated by the harmonic theory of Allen and Feldman, in r²SCAN+rVV10 without spin, by our plane-wave PAW DFT code. That relaxed the cell's atoms again at its volume, to 0.003 eV/Å, and found its force constants by perturbation theory, at 500 eV and the k-point (¼, ¼, ¼). They were interpolated to 4×4×4 wavevectors. The long-ranged forces of the Born charges are left out in this cell, where the filled and empty levels at that k-point, which may be a defect's, lie within 0.5 eV, and the levels there are smeared by 0.05 eV. A mode's diffusivity sums its couplings to the others by the heat flux, and we gave that sum's delta function a Gaussian's standard deviation of 1.3 meV, which is four spacings of the lower half of the modes. The modes have Bose–Einstein statistics, and the structure is frozen at every temperature. Anharmonicity, the long free paths of sound waves, any electrons' heat and a film's interfaces are left out.", "known_error": "It failed its check, and can read far too low. For 17 films of silicon nitride, silicon and carbon at room temperature, it gave a median 0.7 of the measured value, and 0.4 to 1.0 for eight in ten. It told them apart no better than one constant does. Hydrogenated silicon came out at a third of the measured value, and a bulk diamond-like carbon at under a tenth. Three carbon films read 0.8 to 1.5 at room temperature, and 0.4 to 0.9 at 100 K.", "cautions": ["Some of these results are doubtful; see the notes after them."], "at_300_k_w_per_m_k": 0.85, "along_x_y_and_z_at_300_k_w_per_m_k": [0.809, 0.857, 0.885], "by_temperature_w_per_m_k": {"100 K": 0.446, "150 K": 0.624, "200 K": 0.735, "250 K": 0.805, "300 K": 0.85, "400 K": 0.903, "500 K": 0.93, "600 K": 0.946}, "notes_on_the_results": {"cautions": ["In this cell, halving or doubling the Gaussian changes the value at 300 K by 10%.", "In this cell, halving or doubling the Gaussian changes the value at 100 K by 19%."]}}, "run_times": ["r²SCAN+rVV10 relaxation, perturbation theory and Allen–Feldman sums in our DFT code (97 atoms): 582 s on 16 vCPUs (AMD EPYC)."]}